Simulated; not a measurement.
{"formula": "Ba2H2Se", "space_group": "P-3m1", "property": "effective masses", "method": {"name": "r²SCAN+rVV10 without spin–orbit coupling or phonons, as the bare bands' conductivity masses, averaged over each edge's carriers at 300 K", "program": "The DFT code and BoltzTraP2 26.3.1", "known_error": "In our tests against HSE06 with spin–orbit coupling, r²SCAN's mean masses were 8% off for the electrons of 12 semiconductors and 13% off for the holes of nine, which were mostly too light."}, "notes": ["A carrier's mass is the harmonic mean over directions.", "The distance to the next band is the least at one k-point, among the states within 0.1 eV of the edge.", "The remaining notes are on the crystal's structure and ground state.", "The gap in r²SCAN+rVV10 is typically 20 to 30% too narrow, by our tests."], "values": {"electron_mass_mₑ": 0.69, "electron_masses_by_direction_mₑ": {"in the ab plane": 0.74, "along c": 0.62}, "electron_density_of_states_mass_mₑ": 1.5, "effective_density_of_conduction_states_at_300_K_per_cm3": 4.5e+19, "conduction_bottom_at": "M", "distance_to_the_next_conduction_band_eV": 2.23, "hole_mass_mₑ": 0.77, "hole_masses_by_direction_mₑ": {"in the ab plane": 0.64, "along c": 1.3}, "hole_density_of_states_mass_mₑ": 0.76, "effective_density_of_valence_states_at_300_K_per_cm3": 1.7e+19, "valence_top_at": "Γ", "distance_to_the_next_valence_band_eV": 0.33}, "structure": {"cell": {"a": 4.565, "c": 7.487}, "sites": [["Ba", "2d", "1/3", "2/3", 0.2585], ["H", "2d", "1/3", "2/3", 0.6194], ["Se", "1a", 0, 0, 0]], "relaxed_in": "r²SCAN+rVV10", "starting_structure": "a calculated one from the Alexandria database"}, "ground_state": {"method": "r²SCAN+rVV10", "program": "dft", "energy_above_hull_meV_per_atom": 40, "magnetic_order": "none"}, "run_times": {"this_property": ["r²SCAN+rVV10 single point with band energies, 2 runs (5 atoms, 75 k-points): 3 s (bands at 54 k-points) and 5 s (bands at 226 k-points) on 4 vCPUs (AMD EPYC).", "r²SCAN+rVV10 single point with band energies, 3 runs (5 atoms, 75 k-points): from 3 s (bands at 256 k-points) to 7 s (bands at 320 k-points) on 16 vCPUs, summing to 13 s.", "BoltzTraP2, band interpolation and Boltzmann transport (5 atoms, 4 bands, 496 irreducible k-points): 6 s on 4 vCPUs (Intel Xeon).", "Together these used 4.4 vCPU-minutes."]}}